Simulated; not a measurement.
{"series": "Capture at the levels of Ir_i in monoclinic HfO₂", "what_changes": "the charge", "about": "These values are gathered from the members' own records, and the series may have further members that aren't given here. A pair of members is compared in the methods that have both. The methods disagree on it if two put it in opposite orders, each by more than any stated margin, and it's otherwise too close to tell if one is within that margin. Signs are counted likewise. A percentage is null where the mean size is within the margin. Agreement between methods doesn't show that they're right.", "quantities": [{"quantity": "the level above the valence band, in eV", "methods_and_checks": ["DFT, in supercells of 120 to 224 sites, with the screened hybrid HSE06, r²SCAN with 1/ε∞ of exact exchange (DD-r²SCAN), the middle-range hybrid HISS and plain r²SCAN. Each has its own band edges and its own curves, along the line between the two charges' minima. A small v is a vacancy. HSE06's levels passed their lab check, missing 55 measured ones, mostly in Si, Ge and GaN, by 0.13 eV on average (10% of the gap), while HISS's and r²SCAN's failed it. HSE06's differences within a host missed by 0.14 eV, nearly their own mean size, its only three in oxides were about 0.4 eV too shallow, and no gate oxide or silicon nitride was checked."], "members": [{"member": "(+5/+4)", "note": "Its own record has further notes. Its +4 is a form that was reached from a neighbouring charge, 0.16 eV (3% of the gap) under the search's, and other members may have such a form uncounted. It's outside the gap in r²SCAN.", "HSE06": 0.02, "DD-r²SCAN": 0.4, "HISS": 0.31, "r²SCAN": -0.45}, {"member": "(+4/+3)", "note": "Its own record has further notes. Its +4 is a form that was reached from a neighbouring charge, 0.15 eV (3% of the gap) under the search's, and other members may have such a form uncounted.", "HSE06": 0.79, "HISS": 1.21}, {"member": "(+3/+2)", "note": "Its own record has further notes.", "HSE06": 1.93, "DD-r²SCAN": 2.22, "HISS": 2.44}, {"member": "(+2/+1)", "HSE06": 2.33, "DD-r²SCAN": 2.85, "HISS": 3.01, "r²SCAN": 1.62}, {"member": "(+1/0)", "note": "0 is never the stable charge. Its own record has further notes.", "HSE06": 5.04, "DD-r²SCAN": 5.5, "HISS": 5.87, "r²SCAN": 4.08}]}, {"quantity": "the mean of the two charges' relaxation energies, in eV", "methods_and_checks": ["DFT, in supercells of 120 to 224 sites, with the screened hybrid HSE06, r²SCAN with 1/ε∞ of exact exchange (DD-r²SCAN), the middle-range hybrid HISS and plain r²SCAN. Each has its own band edges and its own curves, along the line between the two charges' minima. A small v is a vacancy. These missed their lab check: 20 in HSE06, mostly in GaN, were too large by 0.17 eV on average (53% of their mean), as an offset and not a factor, though changes within a host were good to 28%."], "members": [{"member": "(+5/+4)", "note": "Its own record has further notes. Its +4 is a form that was reached from a neighbouring charge, 0.16 eV (3% of the gap) under the search's, and other members may have such a form uncounted. r²SCAN's rests on an extended curve.", "HSE06": 0.89, "DD-r²SCAN": 0.93, "HISS": 0.99, "r²SCAN": 0.73}, {"member": "(+4/+3)", "note": "Its own record has further notes. Its +4 is a form that was reached from a neighbouring charge, 0.15 eV (3% of the gap) under the search's, and other members may have such a form uncounted.", "HSE06": 0.85, "DD-r²SCAN": 0.88, "HISS": 0.93, "r²SCAN": 0.75}, {"member": "(+3/+2)", "note": "Its own record has further notes.", "HSE06": 2.22, "DD-r²SCAN": 2.32, "HISS": 2.43, "r²SCAN": 1.98}, {"member": "(+2/+1)", "HSE06": 0.95, "DD-r²SCAN": 0.98, "HISS": 1.01, "r²SCAN": 0.9}, {"member": "(+1/0)", "note": "0 is never the stable charge. Its own record has further notes. HSE06's and r²SCAN's rest on an extended curve.", "HSE06": 1.75, "DD-r²SCAN": 1.45, "HISS": 1.42, "r²SCAN": 1.66}], "agreement": {"margin": 0.03, "all methods": {"on_each_member's_sign": {"disagree": 0}, "on_each_pair's_order": {"agree": 8, "disagree": 0}}, "DD-r²SCAN against HSE06": {"on_each_member's_sign": {"disagree": 0}, "on_each_pair's_order": {"agree": 10, "disagree": 0}, "mean_difference": -0.02, "mean_absolute_difference_as_percent_of_the_mean_size": 7.5, "mean_absolute_difference_in_changes_between_members_as_percent_of_their_mean_size": 22.5}, "HISS against HSE06": {"on_each_member's_sign": {"disagree": 0}, "on_each_pair's_order": {"agree": 9, "disagree": 0}, "mean_difference": 0.024, "mean_absolute_difference_as_percent_of_the_mean_size": 11.7, "mean_absolute_difference_in_changes_between_members_as_percent_of_their_mean_size": 31.1}, "r²SCAN against HSE06": {"on_each_member's_sign": {"disagree": 0}, "on_each_pair's_order": {"agree": 9, "disagree": 0}, "mean_difference": -0.128, "mean_absolute_difference_as_percent_of_the_mean_size": 9.6, "mean_absolute_difference_in_changes_between_members_as_percent_of_their_mean_size": 12.5}}}, {"quantity": "the classical barrier to capturing an electron, in eV, where the level is in the gap and the curves give one under 2.5", "methods_and_checks": ["DFT, in supercells of 120 to 224 sites, with the screened hybrid HSE06, r²SCAN with 1/ε∞ of exact exchange (DD-r²SCAN), the middle-range hybrid HISS and plain r²SCAN. Each has its own band edges and its own curves, along the line between the two charges' minima. A small v is a vacancy. These missed their lab check: half of 16 in HSE06 were 0.12 to 2.3 eV where the measured activation energy is under 0.09, so a high one doesn't show that the real capture is slow."], "members": [{"member": "(+5/+4)", "note": "Its own record has further notes. Its +4 is a form that was reached from a neighbouring charge, 0.16 eV (3% of the gap) under the search's, and other members may have such a form uncounted. HSE06's is over 2.5."}, {"member": "(+4/+3)", "note": "Its own record has further notes. Its +4 is a form that was reached from a neighbouring charge, 0.15 eV (3% of the gap) under the search's, and other members may have such a form uncounted. HSE06's is over 2.5."}, {"member": "(+3/+2)", "note": "Its own record has further notes. HSE06's, DD-r²SCAN's, HISS's and r²SCAN's rest on an extended curve."}, {"member": "(+2/+1)"}, {"member": "(+1/0)", "note": "0 is never the stable charge. Its own record has further notes. HSE06's, DD-r²SCAN's, HISS's and r²SCAN's rest on an extended curve.", "DD-r²SCAN": 0.07}]}, {"quantity": "the classical barrier to capturing a hole, in eV, where the level is in the gap and the curves give one under 2.5", "methods_and_checks": ["DFT, in supercells of 120 to 224 sites, with the screened hybrid HSE06, r²SCAN with 1/ε∞ of exact exchange (DD-r²SCAN), the middle-range hybrid HISS and plain r²SCAN. Each has its own band edges and its own curves, along the line between the two charges' minima. A small v is a vacancy. These missed their lab check: half of 16 in HSE06 were 0.12 to 2.3 eV where the measured activation energy is under 0.09, so a high one doesn't show that the real capture is slow."], "members": [{"member": "(+5/+4)", "note": "Its own record has further notes. Its +4 is a form that was reached from a neighbouring charge, 0.16 eV (3% of the gap) under the search's, and other members may have such a form uncounted.", "DD-r²SCAN": 0.07}, {"member": "(+4/+3)", "note": "Its own record has further notes. Its +4 is a form that was reached from a neighbouring charge, 0.15 eV (3% of the gap) under the search's, and other members may have such a form uncounted.", "HSE06": 0.0, "DD-r²SCAN": 0.03, "HISS": 0.02, "r²SCAN": 0.08}, {"member": "(+3/+2)", "note": "Its own record has further notes. DD-r²SCAN's rests on an extended curve.", "HSE06": 0.0, "DD-r²SCAN": 0.02, "HISS": 0.05, "r²SCAN": 0.07}, {"member": "(+2/+1)", "note": "HSE06's, DD-r²SCAN's, HISS's and r²SCAN's rest on an extended curve."}, {"member": "(+1/0)", "note": "0 is never the stable charge. Its own record has further notes."}]}]}